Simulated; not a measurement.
{"material": "amorphous SiO₂/largely crystalline HfO₂ with an oxide layer of 50% Ga and 50% Y", "family": "dipole layers between amorphous silica and largely crystalline hafnia", "design": {"dopant": "Ga", "codopant": "Y", "share": 50}, "added_cations_1e14_per_cm2": {"Ga": 3.63, "Y": 3.63}, "method": "Learned potentials made this structure. NEP89 quenched the two films, and PET-MAD relaxed them, and then, with every mass set to 25 u, melted the middle of the stack at 5000 K, held it at 3200 K for 4.5 ps, cooled it to 1400 K in 9 ps and then to 100 K, and relaxed it. r²SCAN at 500 eV (PAW, Γ point, dipole correction) then relaxed it for up to 12 steps, towards 0.12 eV/Å. Atoms tagged 0 stayed where the potentials put them, and those tagged 2 moved as one body. The undoped stacks' and crystalline oxides' values were calculated beforehand in the DFT code, with the same PAW files. A threshold shift is the vacuum step of a blank, which is the same stack with a layer of HfO₂, less this stack's.", "check_against_measurements": "This method missed its check: for six elements, differences between mean shifts were 0.32 V off, where 0.25 was allowed and predicting no change gives 0.44. That supports a large change's direction, and not its size. The other quantities are unchecked. No measured shift was compared for Ga. Measured with Y alone, in other stacks: −0.14 V for 0.1 nm of its oxide, and −0.22 V for 0.7 nm (Zheng et al., IEEE Transactions on Electron Devices, 2022).", "limits": "There is no silicon channel, gate metal or fixed charge, and the layer was put at the interface by hand. The potentials have no explicit long-range electrostatics. PET-MAD's energies favour large dipoles more than r²SCAN's do, so it probably exaggerates differences between layers. The slab's free faces can set its gap. The melt's height is fixed by an assumed volume for each oxide, which the added thickness mostly repeats.", "note": "This is one small glass. Its step scatters from glass to glass by 0.6 to 1.2 V, depending on the layer, so only the mean of many is a prediction. A state's shares are as the DFT code divides it among the atoms, and another division would give other shares.", "zero_of_the_shifts": "The blank only adds HfO₂ to HfO₂, which should shift nothing, yet its vacuum step lies 0.26 ± 0.05 V from that of the stack with no layer, for an unknown cause. So the zero of these shifts is unsure by about that much, and those from the blank were mostly more negative than the measured ones. This layer's mean shift is negative from the blank and positive from the stack with no layer, so the calculation doesn't show which way it moves a threshold.", "threshold_shift_of_all_cells_V": {"mean": -0.249, "standard_error": 0.071, "cells": 126, "mean_from_the_stack_with_no_layer": 0.009}, "r2SCAN": {"vacuum_step_hafnia_less_silica_eV": -1.967, "slab_gap_eV": 4.131, "highest_filled_state_shares": {"O": 0.95, "Si": 0.01, "Hf": 0.03, "Ga": 0.0, "Y": 0.0}, "lowest_empty_state_shares": {"O": 0.42, "Si": 0.0, "Hf": 0.46, "Ga": 0.04, "Y": 0.07}, "threshold_shift_V": 0.506, "largest_force_left_eV_per_angstrom": 0.083, "dopants": {"Ga": {"effective_coordination_number": 4.02, "oxygen_bond_angstrom": 1.866, "share_of_its_oxygens_on_Si": 0.4, "share_of_its_oxygens_on_Hf": 0.6}, "Y": {"effective_coordination_number": 5.06, "oxygen_bond_angstrom": 2.246, "share_of_its_oxygens_on_Si": 0.24, "share_of_its_oxygens_on_Hf": 0.81}}, "Si_O_Si_bridges": 43, "oxygens_on_one_Si": 10, "O_O_bonds": 0}, "structure_from_the_learned_potentials": {"cell_angstrom": [10.5, 10.5, 29.0], "elements": "O Si O O O O O O O O O O O Si Si Si O O Si Si O O O O Si Si O Si Si O Si O Si O O O O Si O Si Si O O O Si O O O O O Si O O O O O O O Si O Si O Si O O Si Si Si Si O O O Hf O O Hf Hf O O O O O O O O O O O O Hf O O O Hf O Hf O O O O O O Hf O Hf O O Hf Hf Hf O O Hf O O O Hf Hf O O O O Hf O Hf Hf O Hf O Hf O Hf O O Hf Hf O O O Hf O O O Hf Ga O O O O O O Y O Ga O O O O Y Y Y O Ga Ga", "tags": "01100111000100001100110111110001100100111000001010010110000111100011001111121122222111212221111211212221112211212222112211212122112221122211121211111111111111111111", "positions_angstrom": [[9.02, 7.674, 6.124], [7.351, 8.281, 12.281], [3.723, 7.706, 10.529], [6.569, 7.898, 8.734], [5.704, 0.952, 7.776], [5.85, 7.662, 12.104], [8.068, 7.612, 13.541], [2.64, 1.283, 10.252], [7.184, 9.766, 6.186], [5.627, 4.313, 5.558], [6.888, 3.154, 7.443], [10.11, 3.274, 12.474], [9.786, 10.264, 6.084], [10.114, 6.482, 6.462], [3.222, 9.884, 6.404], [6.782, 3.162, 5.814], [0.427, 7.765, 13.654], [1.616, 5.566, 13.298], [4.653, 4.762, 6.824], [9.652, 3.538, 6.098], [5.585, 5.853, 10.322], [1.291, 7.154, 11.046], [3.261, 10.345, 7.956], [5.887, 2.92, 9.816], [4.857, 8.052, 15.061], [2.223, 7.832, 9.873], [1.82, 9.393, 9.742], [0.686, 6.681, 12.481], [9.175, 4.836, 8.72], [6.327, 1.685, 5.324], [5.993, 0.391, 6.252], [6.888, 10.254, 9.914], [3.447, 1.408, 11.694], [0.166, 2.249, 5.957], [3.303, 5.57, 6.399], [9.819, 5.856, 12.18], [5.41, 5.811, 7.79], [2.508, 6.942, 6.816], [4.94, 0.774, 11.472], [6.679, 3.194, 11.247], [7.658, 8.91, 9.422], [2.224, 7.022, 8.409], [3.272, 8.268, 6.324], [9.987, 6.098, 8.054], [8.67, 9.215, 6.614], [1.891, 0.118, 5.783], [8.145, 8.166, 10.812], [4.352, 3.371, 7.66], [7.34, 1.766, 11.585], [10.084, 5.055, 5.652], [0.534, 0.724, 6.486], [9.976, 4.364, 10.026], [1.067, 7.062, 6.105], [2.942, 0.772, 13.113], [5.694, 3.638, 12.459], [8.748, 9.251, 8.236], [8.274, 3.358, 5.243], [9.363, 3.619, 7.682], [5.638, 2.512, 8.249], [3.299, 3.036, 11.915], [6.532, 0.388, 11.372], [4.013, 5.703, 12.308], [9.449, 4.395, 11.552], [4.597, 10.316, 5.684], [0.81, 0.624, 8.116], [6.348, 6.304, 8.989], [4.192, 4.115, 12.722], [4.764, 6.783, 11.337], [2.168, 0.381, 9.006], [7.698, 5.417, 8.984], [7.104, 9.875, 12.478], [9.978, 2.369, 15.66], [1.911, 6.644, 17.696], [8.231, 9.449, 17.77], [7.467, 8.53, 20.098], [1.942, 0.806, 23.325], [1.284, 10.301, 19.156], [0.02, 3.586, 20.16], [3.691, 7.205, 23.756], [3.691, 10.012, 23.697], [7.19, 10.014, 23.705], [7.193, 1.955, 23.755], [3.691, 4.762, 23.702], [0.767, 5.817, 19.018], [8.256, 1.785, 17.654], [9.672, 9.344, 15.267], [8.931, 4.809, 21.749], [3.2, 7.687, 15.071], [8.94, 7.53, 21.941], [8.94, 0.808, 23.327], [5.44, 10.057, 21.743], [7.138, 3.835, 15.874], [0.483, 7.332, 16.479], [6.772, 7.973, 18.183], [0.052, 8.939, 19.993], [1.942, 6.057, 23.329], [2.136, 3.061, 17.953], [5.022, 9.362, 14.156], [8.93, 10.058, 21.743], [5.611, 0.519, 17.888], [7.189, 4.765, 23.71], [5.44, 4.809, 21.748], [5.442, 0.807, 23.329], [5.42, 2.969, 18.232], [5.412, 4.823, 19.245], [5.043, 8.404, 19.048], [3.691, 1.953, 23.755], [0.192, 3.393, 22.229], [9.217, 0.459, 16.332], [1.983, 4.096, 19.553], [1.939, 4.804, 21.747], [6.969, 6.148, 19.093], [3.693, 8.643, 22.226], [1.942, 2.278, 21.937], [5.441, 7.53, 21.944], [1.939, 10.053, 21.742], [4.115, 9.623, 17.808], [8.788, 2.579, 19.411], [0.189, 10.012, 23.695], [0.192, 7.205, 23.755], [0.566, 10.468, 17.318], [3.389, 0.417, 19.304], [0.192, 8.642, 22.225], [7.84, 4.285, 11.387], [7.191, 3.398, 22.232], [8.677, 10.03, 19.644], [7.193, 7.206, 23.757], [3.692, 3.394, 22.229], [3.382, 5.505, 18.971], [6.456, 1.883, 16.498], [0.193, 1.954, 23.754], [8.94, 6.059, 23.332], [5.444, 2.28, 21.943], [4.742, 1.909, 15.436], [9.3, 7.293, 15.076], [5.442, 6.058, 23.333], [8.941, 2.282, 21.941], [0.19, 4.763, 23.7], [9.03, 4.214, 18.123], [5.23, 1.495, 19.662], [3.891, 3.231, 20.171], [1.941, 7.527, 21.939], [7.289, 1.048, 19.983], [7.191, 8.647, 22.229], [8.979, 3.849, 16.319], [7.174, 3.668, 20.128], [7.481, 0.708, 15.408], [9.661, 5.172, 15.162], [5.428, 6.552, 14.721], [5.201, 5.279, 17.244], [10.176, 1.012, 19.596], [3.715, 3.631, 16.632], [3.172, 10.27, 16.045], [4.087, 0.395, 14.548], [2.337, 5.31, 16.181], [7.753, 6.88, 16.471], [5.367, 8.415, 16.576], [3.706, 4.188, 14.288], [0.556, 3.752, 14.228], [9.122, 5.7, 19.686], [1.359, 9.106, 15.562], [2.323, 8.606, 18.139], [2.978, 5.936, 14.523], [6.474, 5.613, 15.962]]}, "structure_after_r2SCAN": {"cell_angstrom": [10.5, 10.5, 29.0], "elements": "O Si O O O O O O O O O O O Si Si Si O O Si Si O O O O Si Si O Si Si O Si O Si O O O O Si O Si Si O O O Si O O O O O Si O O O O O O O Si O Si O Si O O Si Si Si Si O O O Hf O O Hf Hf O O O O O O O O O O O O Hf O O O Hf O Hf O O O O O O Hf O Hf O O Hf Hf Hf O O Hf O O O Hf Hf O O O O Hf O Hf Hf O Hf O Hf O Hf O O Hf Hf O O O Hf O O O Hf Ga O O O O O O Y O Ga O O O O Y Y Y O Ga Ga", "tags": "01100111000100001100110111110001100100111000001010010110000111100011001111121122222111212221111211212221112211212222112211212122112221122211121211111111111111111111", "positions_angstrom": [[9.02, 7.674, 6.124], [7.26, 8.304, 12.198], [3.658, 7.735, 10.476], [6.569, 7.898, 8.734], [5.704, 0.952, 7.776], [5.755, 7.745, 11.977], [7.885, 7.538, 13.436], [2.625, 1.366, 10.165], [7.184, 9.766, 6.186], [5.627, 4.313, 5.558], [6.888, 3.154, 7.443], [10.068, 3.354, 12.501], [9.786, 10.264, 6.084], [10.114, 6.482, 6.462], [3.222, 9.884, 6.404], [6.782, 3.162, 5.814], [0.259, 7.82, 13.522], [1.462, 5.612, 13.153], [4.653, 4.762, 6.824], [9.652, 3.538, 6.098], [5.556, 5.852, 10.305], [1.181, 7.204, 10.956], [3.261, 10.345, 7.956], [5.854, 2.914, 9.818], [4.614, 8.159, 14.856], [2.166, 7.86, 9.835], [1.798, 9.43, 9.754], [0.532, 6.731, 12.361], [9.175, 4.836, 8.72], [6.327, 1.685, 5.324], [5.993, 0.391, 6.252], [6.838, 10.273, 9.911], [3.374, 1.48, 11.612], [0.166, 2.249, 5.957], [3.303, 5.57, 6.399], [9.666, 5.926, 12.054], [5.41, 5.811, 7.79], [2.508, 6.942, 6.816], [4.866, 0.815, 11.473], [6.618, 3.198, 11.257], [7.634, 8.942, 9.406], [2.224, 7.022, 8.409], [3.272, 8.268, 6.324], [9.987, 6.098, 8.054], [8.67, 9.215, 6.614], [1.891, 0.118, 5.783], [8.132, 8.21, 10.79], [4.352, 3.371, 7.66], [7.265, 1.774, 11.63], [10.084, 5.055, 5.652], [0.534, 0.724, 6.486], [9.943, 4.325, 10.026], [1.067, 7.062, 6.105], [2.722, 0.86, 12.963], [5.62, 3.686, 12.45], [8.748, 9.251, 8.236], [8.274, 3.358, 5.243], [9.363, 3.619, 7.682], [5.638, 2.512, 8.249], [3.254, 3.107, 11.803], [6.458, 0.405, 11.371], [3.916, 5.751, 12.219], [9.382, 4.413, 11.535], [4.597, 10.316, 5.684], [0.81, 0.624, 8.116], [6.348, 6.304, 8.989], [4.112, 4.171, 12.643], [4.698, 6.813, 11.256], [2.168, 0.381, 9.006], [7.698, 5.417, 8.984], [7.027, 9.883, 12.47], [9.67, 2.425, 15.47], [1.674, 6.746, 17.461], [7.923, 9.512, 17.486], [7.074, 8.692, 19.819], [1.552, 0.943, 23.03], [0.942, 10.384, 18.894], [-0.35, 3.727, 19.877], [3.3, 7.342, 23.462], [3.3, 10.149, 23.403], [6.799, 10.151, 23.41], [6.802, 2.092, 23.461], [3.301, 4.899, 23.408], [0.47, 5.909, 18.718], [7.945, 1.801, 17.445], [9.386, 9.401, 15.018], [8.541, 4.946, 21.454], [2.968, 7.762, 14.949], [8.55, 7.667, 21.647], [8.55, 0.945, 23.033], [5.049, 10.194, 21.449], [6.835, 3.894, 15.642], [0.233, 7.464, 16.291], [6.453, 8.037, 17.937], [-0.337, 9.036, 19.717], [1.551, 6.194, 23.035], [1.75, 3.154, 17.648], [4.724, 9.433, 13.902], [8.54, 10.195, 21.448], [5.295, 0.593, 17.695], [6.799, 4.902, 23.416], [5.05, 4.946, 21.453], [5.052, 0.944, 23.034], [5.094, 3.075, 17.988], [5.126, 4.937, 19.015], [4.668, 8.358, 18.752], [3.301, 2.09, 23.46], [-0.198, 3.53, 21.935], [8.896, 0.507, 16.05], [1.62, 4.172, 19.256], [1.548, 4.941, 21.452], [6.682, 6.248, 18.911], [3.303, 8.78, 21.932], [1.552, 2.415, 21.643], [5.051, 7.667, 21.649], [1.548, 10.19, 21.447], [3.802, 9.699, 17.598], [8.435, 2.673, 19.171], [-0.201, 10.149, 23.4], [-0.198, 7.342, 23.46], [0.248, 10.552, 17.056], [3.059, 0.511, 19.07], [-0.198, 8.779, 21.93], [7.78, 4.278, 11.381], [6.801, 3.535, 21.937], [8.322, 10.154, 19.342], [6.802, 7.343, 23.463], [3.302, 3.531, 21.934], [3.059, 5.54, 18.665], [6.152, 1.945, 16.297], [-0.197, 2.09, 23.459], [8.55, 6.196, 23.038], [5.053, 2.417, 21.648], [4.424, 1.991, 15.276], [9.085, 7.32, 14.972], [5.052, 6.195, 23.038], [8.551, 2.419, 21.646], [-0.2, 4.9, 23.406], [8.648, 4.284, 17.876], [4.882, 1.602, 19.432], [3.504, 3.322, 19.893], [1.551, 7.664, 21.645], [6.935, 1.163, 19.747], [6.8, 8.784, 21.934], [8.665, 3.89, 16.082], [6.774, 3.751, 19.854], [7.144, 0.792, 15.165], [9.459, 5.226, 15.043], [5.183, 6.661, 14.521], [4.949, 5.434, 17.021], [9.841, 1.125, 19.351], [3.452, 3.734, 16.463], [2.885, 10.332, 15.845], [3.843, 0.463, 14.384], [2.031, 5.377, 15.941], [7.501, 6.914, 16.311], [5.152, 8.591, 16.33], [3.566, 4.27, 14.183], [0.464, 3.843, 14.268], [8.843, 5.81, 19.386], [1.08, 9.2, 15.275], [2.006, 8.708, 17.973], [2.823, 6.023, 14.34], [6.219, 5.682, 15.725]]}, "run_times": ["melt and quench of 2 cells with the learned potential PET-MAD, 64 runs (164 atoms): 1,965 to 5,488 s each on 4 vCPUs (AMD EPYC, Intel Xeon).", "r²SCAN relaxation, 127 runs (164 atoms): 103 to 983 s each on 16 vCPUs (AMD EPYC, Intel Xeon).", "HSE06 single point, 4 runs (164 atoms): 441 to 606 s each on 16 vCPUs (AMD EPYC)."]}